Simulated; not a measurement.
{"formula": "Rb3U2TiTe6", "space_group": "C2/m", "property": "relaxed structure and formation energy", "method": {"name": "r²SCAN+rVV10", "program": "dft", "known_error": "On compounds of Pa to Cm in our tests, with or without rVV10, it missed over 50 measured formation enthalpies by 0.07 to 0.08 eV per atom and 147 volumes by 2.2% on average. Its competing phases and elements may have used any of our builds. Put on one zero, their energies agreed within 0.13 meV per atom in nine of ten, but about one magnetic run in fifty ended in another state."}, "notes": ["A learned potential took the relaxation's first steps, and DFT finished it. No distortion of lower symmetry was looked for, except any that an order of spins or orbitals brings, so the crystal may be unstable against one.", "The values with spin–orbit coupling rest on a further run, with no atom moved and the spins started along c. All the others leave it out. With Pa to Cm we haven't tested the coupling's effect on the formation energy against measurement, and it can differ much between functionals and between programs.", "The hull is built from a list of measured and predicted phases of these elements, in the same method. Most of those were relaxed by a learned potential and then loosely by DFT, which in a few left the potential's cell as it was.", "In our tests the cohesive energies of 22 transition metals missed by 0.4 eV per atom on average, and a compound carries its elements' errors in proportion.", "In our tests the cohesive energies of Th to Cm missed by up to 1 eV per atom.", "A label such as Rb1 counts that element's sites, in the structure's order.", "The formation energy is relative to bcc Rb, α-U, ω-Ti (lower in r²SCAN+rVV10 than its usual form) and trigonal Te.", "Our list of phases has no other structure of this formula, so none was compared.", "A partly filled 5f shell has several states in r²SCAN, and a calculation can end in one that is up to 0.1 eV per atom above the lowest, with another gap and another ranking of the magnetic orders. In our tests, r²SCAN's volumes for metals with moments on uranium ran from 4% too small to 7% too large.", "The moments on uranium are the spins alone, without the orbital moment, which opposes the spin and is usually as large or larger. The real moments on uranium, and their order, may be quite different, and in many such metals they vanish.", "Uranium has no stable isotope, so this crystal is radioactive.", "r²SCAN+rVV10 can give a metal moments that are too large, or that the real one lacks, and can choose the wrong order."], "caution": "Some of these results are doubtful; see the notes after them.", "structure": {"cell": {"a": 7.796, "b": 13.305, "c": 8.804, "beta": 106.97}, "sites": [["Rb", "2a", 0, 0, 0], ["Rb", "4g", 0, 0.3285, 0], ["U", "4h", 0, 0.1673, 0.5], ["Ti", "2d", 0, 0.5, 0.5], ["Te", "4i", 0.2486, 0, 0.6989], ["Te", "8j", 0.2242, 0.3414, 0.6993]], "relaxed_in": "r²SCAN+rVV10", "before_relaxation": {"source": "a calculated one from the Alexandria database", "space_group": "C2/m", "cell": {"a": 7.625, "b": 13.213, "c": 8.996, "beta": 106.47}, "sites": [["Rb", "2a", 0, 0, 0], ["Rb", "4g", 0, 0.3284, 0], ["U", "4h", 0, 0.1659, 0.5], ["Ti", "2d", 0, 0.5, 0.5], ["Te", "4i", 0.2503, 0, 0.6981], ["Te", "8j", 0.2232, 0.3418, 0.6959]]}}, "values": {"formation_energy_eV_per_atom": -1.161, "energy_above_hull_meV_per_atom": 23, "cohesive_energy_eV_per_atom": 4.03, "band_gap_eV": 0.0, "states_at_fermi_level_per_eV_per_atom": 0.11, "unenhanced_sommerfeld_coefficient_mJ_per_K2_per_mol_of_atoms": 0.26, "density_g_per_cm3": 5.88, "volume_Å3_per_atom": 36.4, "magnetic_order": "ferromagnetic", "kind_of_order_is_decided_in_this_method": false, "net_moment_μB_per_formula_unit": 7.0, "formation_energy_with_spin_orbit_eV_per_atom": -1.139, "band_gap_with_spin_orbit_eV": 0.0, "states_at_fermi_level_with_spin_orbit_per_eV_per_atom": 0.3, "dimensions_of_bonding": 3, "is_polar": false, "nearest_neighbours_Å": {"Ti–Te": 2.97, "U–Te": 3.12, "Rb–Te": 3.57}, "neighbours": {"Rb1": "6 Te (4 at 3.57 and 2 at 3.71 Å) [RbTe₆ octahedron, angles 72 to 108°]", "Rb2": "6 Te (2 at 3.58, 2 at 3.61 and 2 at 3.66 Å) [RbTe₆ octahedron, angles 73 to 105°]", "U": "6 Te (2 at 3.12, 2 at 3.13 and 2 at 3.15 Å) [UTe₆ octahedron, angles 83 to 94°]", "Ti": "6 Te (4 at 2.97 and 2 at 2.99 Å) [TiTe₆ octahedron]", "Te1": "1 Ti at 2.99 Å, 2 U at 3.13 Å and 3 Rb (2 at 3.61 and 1 at 3.71 Å)", "Te2": "1 Ti at 2.97 Å, 2 U at 3.12 and 3.15 Å and 3 Rb (1 at 3.57, 1 at 3.58 and 1 at 3.66 Å)"}, "lowest_mixture_of_other_formulas": [{"formula": "RbUTe2", "space_group": "R-3m", "share_of_atoms": 0.667, "formation_energy_eV_per_atom": -1.246, "structure_is_from": "Alexandria"}, {"formula": "Rb4TiTe4", "space_group": "P2_1/c", "share_of_atoms": 0.161, "formation_energy_eV_per_atom": -1.189, "structure_is_by_analogy": true}, {"formula": "RbTi6Te8", "space_group": "P-3", "share_of_atoms": 0.089, "formation_energy_eV_per_atom": -0.931, "structure_is_from": "OQMD"}, {"formula": "RbTi5Te8", "space_group": "C2/m", "share_of_atoms": 0.083, "formation_energy_eV_per_atom": -0.945, "structure_is_by_analogy": true}], "energy_above_that_mixture_meV_per_atom": 23}, "notes_on_the_results": {"notes": ["The states at the Fermi level are averaged over about 0.1 eV. Its bands overlap so little that this average may be what gives it most of them, so they and the Sommerfeld coefficient are only rough.", "Another state ties with parallel spins, which are shown by convention.", "Through its 6 Te, U shares edges with 3 U and 3 Ti. Through its 6 Te, Ti shares edges with 6 U. That count leaves out Rb.", "The magnetic order is undecided, since the lowest states are too close to rank with confidence.", "Any gap is under 0.05 eV, as the valence and conduction bands touch or nearly do. They are at most 0.01 eV apart. DFT can miss strong correlation in the 5f bands of uranium, so the real states at the Fermi level may be quite different.", "With spin–orbit coupling it has no gap, as the valence and conduction bands, of both spins together, overlap by at least 0.03 eV. Without it there is none, as they touch.", "Its bands, in r²SCAN+rVV10, touch or overlap only slightly, and that functional can close a real gap."]}, "run_times": {"relaxation_and_ground_state": ["The learned potential PET-OMat, first guess at the structure, which DFT may not use (12 atoms): 7 s on 4 vCPUs (Intel Xeon).", "r²SCAN+rVV10 single point (12 atoms, 3×3×3 k-mesh, spin-polarised): 3.6 min on 4 vCPUs (Intel Xeon).", "r²SCAN+rVV10 single point, 13 runs (spin-polarised, light settings): from 4.4 min (12 atoms, 100 k-points) to 30 min (24 atoms, 60 k-points) on 16 vCPUs, summing to 3.3 h.", "r²SCAN+rVV10 relaxation, with its SCF unconverged, 8 runs (spin-polarised): from 3.8 min (12 atoms, 100 k-points) to 52 min (24 atoms, 144 k-points) on 16 vCPUs (Intel Xeon), summing to 2.6 h.", "r²SCAN+rVV10 relaxation, 7 runs (spin-polarised): from 14 min (12 atoms, 192 k-points, 2 steps) to 1.9 h (24 atoms, 60 k-points, 7 steps) on 32 vCPUs (Intel Xeon), summing to 6.5 h.", "r²SCAN+rVV10 single point, 7 runs: from 11 s (12 atoms, 100 k-points, light settings) to 14 min (48 atoms, 72 k-points, spin-polarised) on 16 vCPUs, summing to 34 min.", "r²SCAN+rVV10 single point, with its SCF unconverged (24 atoms, 60 k-points, spin-polarised, light settings): 9.7 min on 16 vCPUs (Intel Xeon).", "r²SCAN+rVV10 relaxation, unfinished (48 atoms, 30 k-points, spin-polarised): 5.0 h on 32 vCPUs (Intel Xeon).", "r²SCAN+rVV10 single point with band energies, with its SCF unconverged, 6 runs (12 atoms, 288 k-points, spin-polarised): from 7.4 min (bands at 10 k-points) to 20 min (bands at 12 k-points) on 16 vCPUs (Intel Xeon), summing to 83 min.", "r²SCAN+rVV10 single point with band energies, 3 runs (12 atoms, 288 k-points, spin-polarised): from 12 min (bands at 152 k-points) to 15 min (bands at 12 k-points) on 32 vCPUs (Intel Xeon), summing to 42 min.", "r²SCAN+rVV10 single point with density of states (12 atoms, 48 k-points, 384-point k-mesh for the density of states, spin-polarised): 6.7 min on 16 vCPUs (Intel Xeon).", "r²SCAN+rVV10+SOC single point with density of states (12 atoms, 48 k-points, 384-point k-mesh for the density of states): 29 min on 16 vCPUs (Intel Xeon).", "r²SCAN+rVV10+SOC single point with band energies (12 atoms, 48 k-points, bands at 17 k-points): 1.7 min on 16 vCPUs (Intel Xeon).", "Together these used 530 vCPU-hours."]}}